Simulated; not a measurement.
{"material": "Pb(111) on ReB₂(11−20) (rhenium diboride structure)", "family": "metal films on borides", "design": {"metal": "Pb(111)", "substrate": "ReB2(11-20)"}, "interface": "Pb(111) on ReB₂(11−20) (rhenium diboride structure)", "metal_structure": "fcc", "model": "A clean film on a clean face, at 0 K. It is strained to a common cell with at least six of its atoms to a layer, and never to a smaller one or a multiple of that, even where the two lattices match, so it usually meets the face at many different sites. The work of adhesion is the work to part them, or twice the metal's surface energy if that is less. The contact angle follows from it by the Young–Dupré equation.", "method": "r²SCAN+rVV10 with PAW at 450 eV, in the DFT code. The learned potential PET-MAD searched for the face's reconstruction and the film's placing, and DFT relaxed the lowest that it found, with the ceramic's lower half held and the film's outer layers rigid. There is no dipole correction. Each material's crystal and surface energy, and an insulator's band edges, were calculated once beforehand, and aren't among this design's timed runs.", "check_against_measurements": {"summary": "The work of adhesion was compared with published wetting, mostly read at second hand (Samsonov 1973, Passerone 2006 and 2007, and others). Nearly all is of liquid drops, whose works were divided by 0.78, the median ratio of the liquids' measured tensions to the calculated surface energies. On 18 pairs, changes were 1.21 J/m² off, against 1.36 for predicting none. All 18 were calculated to wet fully, though 13 were measured at over 90°, perhaps on oxidised faces. Each value is then twice the metal's surface energy, whatever the substrate. With one disputed pair, Cu on TiB₂, the method is no better than predicting no change. The height is unchecked. Those pairs are all on TiB₂, ZrB₂ and HfB₂, so the other borides are unchecked, as are films of Sb, Bi and compounds.", "properties": {"work of adhesion": {"bar": "missed, with an error in a change of 1.21 J/m² where at most 0.45 was allowed, and 55% of signs right where 80% were needed", "least_change_taken_as_resolved": "1.3 J/m²"}}}, "work_of_adhesion_J_per_m2": 0.93, "work_to_part_J_per_m2": 2.12, "work_to_part_before_sides_relax_J_per_m2": 2.63, "work_to_part_by_PET_MAD_J_per_m2": 1.63, "given_back_as_sides_relax_J_per_m2": {"film": 0.39, "ceramic": 0.12}, "contact_angle_degrees": 0, "metal_surface_energy_J_per_m2": 0.47, "ceramic_surface_energy_mean_of_both_faces_J_per_m2": 4.25, "first_layer_above_highest_ceramic_atom_angstrom": 2.27, "first_layer_to_nearest_ceramic_atom": {"Pb–Re": {"least_angstrom": 2.86, "mean_angstrom": 2.99, "film_atoms": 11, "film_atoms_near_the_least": 11, "near_means_within_angstrom": 0.35}, "Pb–B": {"least_angstrom": 2.42, "mean_angstrom": 2.79, "film_atoms": 11, "film_atoms_near_the_least": 5, "near_means_within_angstrom": 0.35}}, "in_the_top_angstrom_of_a_cell_of_the_bare_face": "4 B and 2 Re", "area_angstrom2": 112.3, "film_principal_strains": [-0.0095, -0.0304], "angle_as_laid_between_film_shortest_in_plane_bond_and_face_shortest_repeat_degrees": 23.0, "k_mesh": [3, 2, 1], "crystals": ["ReB₂ is indexed in P63/mmc, with a = 2.897 Å, c = 7.457 Å, as DFT relaxed it. It started from the Crystallography Open Database's entry 2310090, which PET-MAD relaxed first."], "structure_relaxed_by_PET_MAD": {"cell_angstrom": [[5.018, 7.457, 0.0], [-10.036, 7.457, 0.0], [0.0, 0.0, 29.592]], "elements": ["Re", "Re", "Re", "B", "B", "B", "B", "B", "B", "Re", "Re", "Re", "B", "B", "B", "B", "B", "B", "Re", "Re", "Re", "B", "B", "B", "B", "B", "B", "Re", "Re", "Re", "B", "B", "B", "B", "B", "B", "Re", "Re", "Re", "Re", "Re", "Re", "B", "B", "B", "B", "B", "B", "B", "B", "B", "B", "B", "B", "Re", "Re", "Re", "Re", "Re", "Re", "B", "B", "B", "B", "B", "B", "B", "B", "B", "B", "B", "B", "Re", "Re", "Re", "Re", "Re", "Re", "B", "B", "B", "B", "B", "B", "B", "B", "B", "B", "B", "B", "Re", "Re", "Re", "B", "B", "B", "B", "B", "B", "Re", "Re", "Re", "B", "B", "B", "B", "B", "B", "Pb", "Pb", "Pb", "Pb", "Pb", "Pb", "Pb", "Pb", "Pb", "Pb", "Pb", "Pb", "Pb", "Pb", "Pb", "Pb", "Pb", "Pb", "Pb", "Pb", "Pb", "Pb", "Pb", "Pb", "Pb", "Pb", "Pb", "Pb", "Pb", "Pb", "Pb", "Pb", "Pb", "Pb", "Pb", "Pb", "Pb", "Pb", "Pb", "Pb", "Pb", "Pb", "Pb", "Pb"], "positions_angstrom": [[-4.295, 9.321, 5.593], [0.723, 1.864, 5.593], [0.723, 9.321, 5.593], [-4.233, 11.488, 5.5], [0.785, 4.031, 5.5], [-4.233, 4.031, 5.5], [-9.252, 7.153, 5.502], [0.784, 7.153, 5.502], [-4.234, 7.153, 5.502], [-5.743, 5.593, 5.593], [-5.743, 13.05, 5.593], [-0.725, 5.593, 5.593], [-0.785, 10.882, 5.503], [-5.803, 10.882, 5.503], [-0.785, 3.425, 5.503], [-0.786, 7.759, 5.501], [-5.804, 7.759, 5.501], [4.232, 7.759, 5.501], [-1.678, 9.321, 6.836], [-6.696, 9.321, 6.836], [-1.678, 1.864, 6.836], [-1.697, 11.545, 6.856], [-6.715, 11.545, 6.856], [-1.697, 4.088, 6.856], [-6.715, 7.097, 6.856], [3.321, 7.097, 6.856], [-1.697, 7.097, 6.856], [-3.342, 13.049, 6.836], [1.677, 5.592, 6.836], [-3.342, 5.592, 6.836], [-3.322, 10.826, 6.855], [1.696, 3.369, 6.855], [-3.322, 3.369, 6.855], [-3.322, 7.816, 6.855], [-8.341, 7.816, 6.855], [1.696, 7.816, 6.855], [-5.854, 5.593, 8.323], [-5.854, 13.05, 8.323], [-0.836, 5.593, 8.323], [-4.182, 9.321, 8.323], [0.836, 1.864, 8.323], [0.836, 9.321, 8.323], [-0.836, 10.827, 8.323], [-5.854, 10.827, 8.323], [-0.836, 3.37, 8.323], [-4.182, 11.544, 8.323], [0.836, 4.087, 8.323], [-4.182, 4.087, 8.323], [-9.2, 7.098, 8.323], [0.836, 7.098, 8.323], [-4.182, 7.098, 8.323], [-0.836, 7.815, 8.323], [-5.854, 7.815, 8.323], [4.182, 7.815, 8.323], [-3.339, 13.047, 9.758], [1.679, 5.592, 9.752], [-3.342, 5.591, 9.754], [-1.678, 9.321, 9.761], [-6.694, 9.32, 9.751], [-1.678, 1.863, 9.754], [-3.346, 10.831, 9.77], [1.679, 3.376, 9.759], [-3.347, 3.374, 9.766], [-1.672, 11.54, 9.77], [-6.692, 11.539, 9.764], [-1.681, 4.081, 9.759], [-6.692, 7.101, 9.762], [3.339, 7.105, 9.76], [-1.679, 7.104, 9.759], [-3.346, 7.812, 9.763], [-8.359, 7.81, 9.756], [1.676, 7.81, 9.76], [-5.849, 5.587, 11.249], [-5.852, 13.05, 11.223], [-0.828, 5.587, 11.207], [-4.183, 9.322, 11.244], [0.83, 1.864, 11.205], [0.837, 9.316, 11.226], [-0.831, 10.82, 11.236], [-5.85, 10.842, 11.226], [-0.834, 3.371, 11.206], [-4.186, 11.549, 11.236], [0.832, 4.082, 11.204], [-4.185, 4.067, 11.231], [-9.208, 7.105, 11.202], [0.839, 7.106, 11.21], [-4.184, 7.102, 11.214], [-0.829, 7.807, 11.205], [-5.849, 7.812, 11.209], [4.177, 7.806, 11.21], [-1.725, 9.302, 12.6], [-6.742, 9.346, 12.581], [-1.687, 1.858, 12.626], [-1.715, 11.5, 12.604], [-6.737, 11.532, 12.593], [-1.717, 4.055, 12.579], [-6.747, 7.162, 12.584], [3.301, 7.108, 12.603], [-1.71, 7.11, 12.58], [-3.287, 13.068, 12.593], [1.692, 5.589, 12.618], [-3.288, 5.565, 12.582], [-3.296, 10.869, 12.599], [1.716, 3.394, 12.578], [-3.299, 3.373, 12.604], [-3.284, 7.746, 12.591], [-8.32, 7.799, 12.569], [1.72, 7.795, 12.602], [-7.872, 16.821, 15.357], [-7.686, 20.136, 15.399], [-10.738, 20.798, 14.41], [-4.925, 15.19, 14.549], [-5.111, 22.049, 14.551], [-9.346, 23.968, 14.392], [-12.391, 24.51, 15.393], [-5.018, 18.614, 14.54], [-10.922, 17.738, 15.205], [-9.11, 27.0, 15.226], [-2.158, 20.302, 15.328], [-6.239, 14.767, 17.98], [-6.652, 18.166, 18.282], [-9.865, 19.564, 18.345], [-13.034, 20.866, 18.119], [-3.955, 20.203, 18.182], [-7.162, 21.643, 18.238], [-10.34, 22.894, 17.748], [-3.515, 16.745, 18.406], [-4.394, 23.567, 18.376], [-7.579, 24.958, 18.078], [-10.767, 26.219, 18.41], [-4.975, 13.255, 21.232], [-5.431, 16.645, 21.232], [-8.625, 18.001, 21.232], [-11.818, 19.356, 21.232], [-2.694, 18.679, 21.232], [-5.888, 20.034, 21.232], [-9.081, 21.39, 21.232], [-12.274, 22.746, 21.232], [-3.15, 22.068, 21.232], [-6.344, 23.424, 21.232], [-9.537, 24.78, 21.232], [-7.408, 16.419, 24.092], [-7.864, 19.808, 24.092], [-11.058, 21.164, 24.092], [-4.215, 15.063, 24.092], [-5.127, 21.842, 24.092], [-8.321, 23.198, 24.092], [-11.514, 24.554, 24.092], [-4.671, 18.453, 24.092], [-10.602, 17.775, 24.092], [-8.777, 26.588, 24.092], [-1.934, 20.486, 24.092]]}, "structure_relaxed_by_DFT": {"cell_angstrom": [[5.018, 7.457, 0.0], [-10.036, 7.457, 0.0], [0.0, 0.0, 29.592]], "elements": ["Re", "Re", "Re", "B", "B", "B", "B", "B", "B", "Re", "Re", "Re", "B", "B", "B", "B", "B", "B", "Re", "Re", "Re", "B", "B", "B", "B", "B", "B", "Re", "Re", "Re", "B", "B", "B", "B", "B", "B", "Re", "Re", "Re", "Re", "Re", "Re", "B", "B", "B", "B", "B", "B", "B", "B", "B", "B", "B", "B", "Re", "Re", "Re", "Re", "Re", "Re", "B", "B", "B", "B", "B", "B", "B", "B", "B", "B", "B", "B", "Re", "Re", "Re", "Re", "Re", "Re", "B", "B", "B", "B", "B", "B", "B", "B", "B", "B", "B", "B", "Re", "Re", "Re", "B", "B", "B", "B", "B", "B", "Re", "Re", "Re", "B", "B", "B", "B", "B", "B", "Pb", "Pb", "Pb", "Pb", "Pb", "Pb", "Pb", "Pb", "Pb", "Pb", "Pb", "Pb", "Pb", "Pb", "Pb", "Pb", "Pb", "Pb", "Pb", "Pb", "Pb", "Pb", "Pb", "Pb", "Pb", "Pb", "Pb", "Pb", "Pb", "Pb", "Pb", "Pb", "Pb", "Pb", "Pb", "Pb", "Pb", "Pb", "Pb", "Pb", "Pb", "Pb", "Pb", "Pb"], "positions_angstrom": [[-4.295, 9.321, 5.593], [0.723, 1.864, 5.593], [0.723, 9.321, 5.593], [-4.233, 11.488, 5.5], [0.785, 4.031, 5.5], [-4.233, 4.031, 5.5], [-9.252, 7.153, 5.502], [0.784, 7.153, 5.502], [-4.234, 7.153, 5.502], [-5.743, 5.593, 5.593], [-5.743, 13.05, 5.593], [-0.725, 5.593, 5.593], [-0.785, 10.882, 5.503], [-5.803, 10.882, 5.503], [-0.785, 3.425, 5.503], [-0.786, 7.759, 5.501], [-5.804, 7.759, 5.501], [4.232, 7.759, 5.501], [-1.678, 9.321, 6.836], [-6.696, 9.321, 6.836], [-1.678, 1.864, 6.836], [-1.697, 11.545, 6.856], [-6.715, 11.545, 6.856], [-1.697, 4.088, 6.856], [-6.715, 7.097, 6.856], [3.321, 7.097, 6.856], [-1.697, 7.097, 6.856], [-3.342, 13.049, 6.836], [1.677, 5.592, 6.836], [-3.342, 5.592, 6.836], [-3.322, 10.826, 6.855], [1.696, 3.369, 6.855], [-3.322, 3.369, 6.855], [-3.322, 7.816, 6.855], [-8.341, 7.816, 6.855], [1.696, 7.816, 6.855], [-5.854, 5.593, 8.323], [-5.854, 13.05, 8.323], [-0.836, 5.593, 8.323], [-4.182, 9.321, 8.323], [0.836, 1.864, 8.323], [0.836, 9.321, 8.323], [-0.836, 10.827, 8.323], [-5.854, 10.827, 8.323], [-0.836, 3.37, 8.323], [-4.182, 11.544, 8.323], [0.836, 4.087, 8.323], [-4.182, 4.087, 8.323], [-9.2, 7.098, 8.323], [0.836, 7.098, 8.323], [-4.182, 7.098, 8.323], [-0.836, 7.815, 8.323], [-5.854, 7.815, 8.323], [4.182, 7.815, 8.323], [-3.342, 13.049, 9.755], [1.678, 5.593, 9.755], [-3.344, 5.591, 9.754], [-1.674, 9.322, 9.757], [-6.692, 9.323, 9.75], [-1.677, 1.864, 9.756], [-3.345, 10.83, 9.773], [1.679, 3.373, 9.758], [-3.348, 3.369, 9.769], [-1.67, 11.541, 9.774], [-6.688, 11.545, 9.767], [-1.678, 4.084, 9.761], [-6.69, 7.101, 9.767], [3.343, 7.1, 9.765], [-1.675, 7.098, 9.76], [-3.344, 7.812, 9.768], [-8.358, 7.815, 9.757], [1.675, 7.815, 9.766], [-5.841, 5.584, 11.223], [-5.842, 13.059, 11.223], [-0.823, 5.588, 11.209], [-4.192, 9.331, 11.22], [0.824, 1.869, 11.205], [0.829, 9.311, 11.23], [-0.826, 10.805, 11.24], [-5.833, 10.83, 11.217], [-0.823, 3.353, 11.204], [-4.188, 11.566, 11.237], [0.824, 4.104, 11.201], [-4.198, 4.085, 11.224], [-9.214, 7.091, 11.198], [0.828, 7.08, 11.212], [-4.196, 7.084, 11.216], [-0.822, 7.823, 11.204], [-5.834, 7.828, 11.212], [4.193, 7.832, 11.212], [-1.742, 9.283, 12.587], [-6.731, 9.36, 12.58], [-1.718, 1.864, 12.616], [-1.701, 11.513, 12.632], [-6.735, 11.524, 12.598], [-1.717, 4.066, 12.578], [-6.727, 7.164, 12.591], [3.307, 7.117, 12.604], [-1.718, 7.103, 12.573], [-3.272, 13.092, 12.58], [1.721, 5.591, 12.61], [-3.301, 5.554, 12.591], [-3.307, 10.867, 12.628], [1.72, 3.387, 12.569], [-3.303, 3.39, 12.614], [-3.299, 7.752, 12.594], [-8.306, 7.811, 12.552], [1.712, 7.792, 12.605], [-7.921, 16.799, 15.293], [-7.69, 20.184, 15.385], [-10.812, 20.874, 14.468], [-4.877, 15.219, 14.492], [-5.13, 22.073, 14.519], [-9.246, 23.954, 14.421], [-12.364, 24.602, 15.349], [-5.01, 18.657, 14.523], [-10.872, 17.846, 15.065], [-9.093, 26.978, 15.144], [-2.082, 20.418, 15.273], [-6.29, 14.905, 17.744], [-6.669, 18.235, 18.073], [-9.926, 19.622, 18.277], [-13.127, 20.942, 18.124], [-3.913, 20.252, 18.116], [-7.181, 21.716, 18.174], [-10.356, 22.879, 17.52], [-3.539, 16.786, 18.334], [-4.414, 23.583, 18.32], [-7.538, 25.0, 17.955], [-10.757, 26.211, 18.313], [-4.992, 13.297, 21.072], [-5.449, 16.686, 21.072], [-8.642, 18.042, 21.072], [-11.836, 19.398, 21.072], [-2.712, 18.72, 21.072], [-5.905, 20.076, 21.072], [-9.098, 21.432, 21.072], [-12.292, 22.788, 21.072], [-3.168, 22.11, 21.072], [-6.361, 23.466, 21.072], [-9.554, 24.821, 21.072], [-7.426, 16.46, 23.932], [-7.882, 19.85, 23.932], [-11.075, 21.206, 23.932], [-4.232, 15.105, 23.932], [-5.144, 21.884, 23.932], [-8.338, 23.24, 23.932], [-11.531, 24.595, 23.932], [-4.688, 18.494, 23.932], [-10.619, 17.816, 23.932], [-8.794, 26.629, 23.932], [-1.951, 20.528, 23.932]]}, "work_of_adhesion_is_capped": "The calculated work to part is larger than the metal's own work of cohesion, so the work of adhesion is the latter. The work to part is the interface's, and a margin of under about 0.1 J/m² doesn't settle which would break first.", "run_times": ["search of a film's placings with PET-MAD (152 atoms): 167 s on 16 vCPUs (AMD EPYC).", "r²SCAN+rVV10 relaxation of a slab, 5 runs (44 to 152 atoms): 50 to 414 s each on 16 vCPUs (AMD EPYC, Intel Xeon)."]}